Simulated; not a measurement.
{"title": "The resistivity that dilute W adds to Mo3Al", "method": "Plane-wave PAW DFT in our DFT code, at 570 eV with a Fermi–Dirac smearing of 0.1 eV. In a small cell of 64 sites, r²SCAN relaxed each defect from one or more shaken starts with no symmetry, and the lowest end was searched for lower electronic and magnetic states in each functional but LAK, which is run without spin, and only where r²SCAN finds no moment. A moment that gains under 0.01 eV is dropped. That form, and up to two within 0.2 eV of it, were then relaxed with their symmetry held in a large cell of 216 sites at the crystal's own lattice, which chose between them. The resistivity is that of a lone defect in the infinite metal, to all orders in the large cell's self-consistent potential (on 3×3×3 k-points), and is averaged over its equivalent sites and orientations. One at.% is one defect for each 100 of the crystal's atoms. PBEsol, RPBE and LAK take the same structure, scaled to their own volume of the crystal. It's the cold, dilute limit, with no phonons, clusters or Kondo effect, and with no spin–orbit coupling unless that is named.", "our tests": "In our r²SCAN tests on about ten symmetric defects in six good metals, a denser mesh or a smearing of 0.04 eV changed the resistivity by at most 2%, and a cell of half the size by at most 4% (or 5% for one very weak scatterer). On 28 impurities' places, about twice as many fresh starts of the same kinds found nothing lower by more than about 0.01 eV, but other kinds of start often did. The functionals' spread is no bound on the error. Where H, B, C, N, O, F, P, S, Cl or Ar stands for a host atom, it was also searched from farther off that site. That found a lower form or pair at about one site in five, as their records say. Other guests had that search only in a few roomy hosts. About 600 of the searched sites also had a wider search in VASP, which led to a still lower form or pair at about 4% of them, so some of the rest probably have one too.", "lab check": "This method passed its lab check on elemental metals. The main method differed from the measured residual resistivities of 67 solutes and vacancies, in 12 elemental metals, by 30% on average, where our limit for passing is 35%. The 6 vacancies were off by a factor of 1.6 on average (5 too high), and the 12 solutes in cobalt by a factor of 1.6 on average (11 too low). The worst was a magnetic solute, too low by a factor of 4.9 in r²SCAN, but within a quarter in three other functionals. The main method differed from 6 less certain values, among them Ru's only two, by a factor of 2.3 on average. We found no measurement for Rh, Ir or a compound.", "host": {"formula": "Mo3Al", "structure": "A15", "space group": "Pm-3n (223)", "a, b and c in r²SCAN, Å": [4.947, 4.947, 4.947]}, "defects": [{"defect": "W on the Al site", "the added resistivity in the dilute limit, in µΩ·cm per at.%, as a mean over directions": {"r²SCAN": 36.2, "PBEsol": 36.6, "RPBE": 36.1, "LAK": 34.3}, "the methods' range, as % of their mean": 6, "that resistivity from the small cell, in r²SCAN": {"relaxed": 36.3, "with the host's atoms left on their sites": 36.9, "relaxed, with spin–orbit coupling": 36.7}, "the relaxed defect, in r²SCAN": {"nearest atoms' distances from it, Å (and those of their sites in the perfect crystal)": ["12 Mo at 2.78 (2.77)"], "largest move of a host atom, Å": 0.02, "swelling of the crystal at a fixed number of sites, Å³, from the stress": 4.2, "Bader charge, e": -0.22, "host atoms' median Bader charges, e": {"Al": 1.17, "Mo": -0.39}}, "search": {"starts": 1}}, {"defect": "W on the Mo site", "the added resistivity in the dilute limit, in µΩ·cm per at.%, as a mean over directions": {"r²SCAN": 0.24, "PBEsol": 0.216, "RPBE": 0.247, "LAK": 0.351}, "the methods' range, as % of their mean": 51, "that resistivity from the small cell, in r²SCAN": {"relaxed": 0.232, "with the host's atoms left on their sites": 0.133, "relaxed, with spin–orbit coupling": 0.32}, "the relaxed defect, in r²SCAN": {"nearest atoms' distances from it, Å (and those of their sites in the perfect crystal)": ["2 Mo at 2.49 (2.47)", "4 Al at 2.77 (2.77)", "8 Mo at 3.02 (3.03)"], "largest move of a host atom, Å": 0.02, "swelling of the crystal at a fixed number of sites, Å³, from the stress": 0.3, "Bader charge, e": -0.88, "host atoms' median Bader charges, e": {"Al": 1.17, "Mo": -0.39}}, "search": {"starts": 1}, "doubts": ["Some of these results are doubtful; see the notes after them."], "notes_on_the_results": {"doubts": ["Spin–orbit coupling, which these values lack, raises the small cell's by 38%."]}}], "where it sits": {"about": "Each place's energy over the lowest one's, in eV, with any host atom that it replaces returned to the crystal. Vibrations are left out, and this doesn't say how much dissolves. The energies depend on the host's chemical potentials, and are given at the two outer bounds, where one of its own point defects costs nothing. A compound that forms a second phase first can stop an eV or more short of either. A functional is left out if those defects lack it, or if in it they would form by themselves. A place that is lowest at both bounds is lowest at any composition, and otherwise these don't settle it.", "at the bound that is rich in Mo": {"on the Al site": {"r²SCAN": 0.0, "PBEsol": 0.0, "RPBE": 0.0}, "on the Mo site": {"r²SCAN": 0.33, "PBEsol": 0.32, "RPBE": 0.32}}, "at the bound that is rich in Al": {"on the Al site": {"r²SCAN": 2.43, "PBEsol": 2.4, "RPBE": 2.2}, "on the Mo site": {"r²SCAN": 0.0, "PBEsol": 0.0, "RPBE": 0.0}}, "halfway between those": {"on the Al site": {"r²SCAN": 1.05, "PBEsol": 1.04, "RPBE": 0.94}, "on the Mo site": {"r²SCAN": 0.0, "PBEsol": 0.0, "RPBE": 0.0}}}, "series": ["The resistivity of W in place of an atom in conductors for wiring", "The resistivity of foreign atoms on the Al site of Mo3Al", "The resistivity of foreign atoms on the Mo site of Mo3Al"], "structures, in r²SCAN": {"crystal": {"primitive vectors, Å": [[4.9469, 0.0, 0.0], [0.0, 4.9469, 0.0], [0.0, 0.0, 4.9469]], "atoms, Å": ["Al 0 0 0", "Al 2.4735 2.4735 2.4735", "Mo 1.2367 0 2.4735", "Mo 3.7102 0 2.4735", "Mo 0 2.4735 1.2367", "Mo 0 2.4735 3.7102", "Mo 2.4735 3.7102 0", "Mo 2.4735 1.2367 0"], "supercell, in primitive vectors": [[3, 0, 0], [0, 3, 0], [0, 0, 3]]}, "W on the Al site": {"place in the crystal, Å": [0.0, 0.0, 0.0], "nearest atoms, from there": ["W 0 0 0", "Mo 1.235 0 2.49", "Mo 0 2.49 1.235", "Mo 2.49 1.235 0", "Mo 1.235 0 -2.49", "Mo 0 2.49 -1.235", "Mo 0 -2.49 1.235", "Mo 2.49 -1.235 0", "Mo 0 -2.49 -1.235", "Mo -1.235 0 2.49", "Mo -2.49 1.235 0", "Mo -1.235 0 -2.49", "Mo -2.49 -1.235 0", "Al 2.478 2.478 2.478", "Al 2.478 2.478 -2.478", "Al 2.478 -2.478 2.478", "Al 2.478 -2.478 -2.478", "Al -2.478 2.478 2.478", "Al -2.478 2.478 -2.478", "Al -2.478 -2.478 2.478", "Al -2.478 -2.478 -2.478"]}, "W on the Mo site": {"place in the crystal, Å": [1.237, 0.0, 2.473], "nearest atoms, from there": ["W 0 0 0", "Mo 2.489 0 0", "Mo -2.489 0 0", "Al -1.241 0 -2.473", "Al 1.241 2.473 0", "Al -1.241 0 2.473", "Al 1.241 -2.473 0", "Mo -1.234 2.467 -1.237", "Mo -1.234 2.467 1.237", "Mo 1.234 1.237 -2.467", "Mo 1.234 1.237 2.467", "Mo -1.234 -2.467 -1.237", "Mo -1.234 -2.467 1.237", "Mo 1.234 -1.237 -2.467", "Mo 1.234 -1.237 2.467", "Al 3.71 0 -2.475", "Al 3.71 0 2.475", "Al -3.71 2.475 0", "Al -3.71 -2.475 0"]}}, "run_times": ["r²SCAN relaxation of the perfect crystal in our DFT code (8 atoms): 12 s on 8 vCPUs (AMD EPYC).", "r²SCAN relaxations from several starts, without symmetry, in our DFT code, 2 runs (64 atoms): 498 to 986 s each on 16 vCPUs (Intel Xeon, Intel Xeon 6975P-C).", "r²SCAN search for lower electronic states in our DFT code, 2 runs (64 atoms): 192 to 445 s each on 16 vCPUs (AMD EPYC, Intel Xeon 6975P-C).", "PBEsol stresses of the perfect crystal, for its volume, in our DFT code (8 atoms): 11 s on 8 vCPUs (AMD EPYC).", "PBEsol search for lower electronic states in our DFT code, 2 runs (64 atoms): 225 to 348 s each on 16 vCPUs (Intel Xeon).", "RPBE stresses of the perfect crystal, for its volume, in our DFT code (8 atoms): 11 s on 8 vCPUs (AMD EPYC).", "RPBE search for lower electronic states in our DFT code, 2 runs (64 atoms): 161 to 474 s each on 16 vCPUs (Intel Xeon).", "r²SCAN relaxation in our DFT code, 2 runs (216 atoms): 420 to 421 s each on 16 vCPUs (Intel Xeon, Intel Xeon 6975P-C).", "r²SCAN residual resistivity in our DFT code, 6 runs (64 to 216 atoms): 49 to 719 s each on 16 vCPUs (AMD EPYC, Intel Xeon, Intel Xeon 6975P-C).", "PBEsol residual resistivity in our DFT code, 2 runs (216 atoms): 509 to 719 s each on 16 vCPUs (AMD EPYC 9755).", "RPBE residual resistivity in our DFT code, 2 runs (216 atoms): 344 to 868 s each on 16 vCPUs (Intel Xeon).", "LAK stresses of the perfect crystal, for its volume, in our DFT code (8 atoms): 19 s on 8 vCPUs (AMD EPYC).", "LAK residual resistivity in our DFT code, 2 runs (216 atoms): 263 to 714 s each on 16 vCPUs (AMD EPYC, Intel Xeon 6975P-C).", "r²SCAN+SOC residual resistivity in our DFT code, 2 runs (64 atoms): 649 to 725 s each on 16 vCPUs (Intel Xeon).", "r²SCAN single point on the perfect supercell in our DFT code, 2 runs (64 to 216 atoms): 9 to 62 s each on 16 vCPUs (AMD EPYC).", "PBEsol single point on the perfect supercell in our DFT code (216 atoms): 30 s on 16 vCPUs (AMD EPYC).", "RPBE single point on the perfect supercell in our DFT code (216 atoms): 44 s on 16 vCPUs (AMD EPYC).", "r²SCAN stresses of the perfect crystal, for its volume, in our DFT code (8 atoms): 13 s on 8 vCPUs (AMD EPYC)."]}